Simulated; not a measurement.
{"formula": "BaCaO2", "space_group": "Pnma", "property": "spin–orbit splittings at the band edges", "method": {"name": "r²SCAN with spin–orbit coupling", "program": "dft", "known_error": "In our tests on 11 semiconductors with no atom heavier than tellurium, r²SCAN's split-off energies were typically 5% under the measured ones (in Carrier and Wei, arXiv:cond-mat/0403409), while its gaps are usually too narrow, and its spin splittings have had only one test against measurement (Sakano et al., arXiv:1205.3005)."}, "notes": ["The bands, and so the gap, were made self-consistent with spin–orbit coupling, with no atom moved.", "The crystal has an inversion, which with time reversal keeps every level twofold, so no band's spins are split.", "The remaining notes are on the crystal's structure and ground state.", "The gap in r²SCAN is typically 20 to 30% too narrow, by our tests."], "structure": {"cell": {"a": 6.256, "b": 3.713, "c": 12.127}, "sites": [["Ba", "4c", 0.0896, 0.25, 0.1421], ["Ca", "4c", 0.413, 0.25, 0.8926], ["O", "4c", 0.1561, 0.25, 0.752], ["O", "4c", 0.2158, 0.25, 0.4817]], "relaxed_in": "r²SCAN", "starting_structure": "a calculated one from the Materials Project"}, "values": {"r²SCAN_gap_without_the_coupling_eV": 3.3, "r²SCAN_gap_with_the_coupling_eV": 3.3, "valence_top_at": "Γ", "conduction_bottom_at": "Γ", "valence_spin_splitting_meV": 0, "valence_spin_splitting_coefficient_α_eV_Å": 0, "conduction_spin_splitting_meV": 0, "conduction_spin_splitting_coefficient_α_eV_Å": 0}, "ground_state": {"method": "r²SCAN", "program": "dft", "energy_above_hull_meV_per_atom": 59, "magnetic_order": "none"}, "notes_on_the_results": {"notes": ["Without the coupling, neither edge is a threefold level that lies clear of the other bands, so no split-off energy is given."]}, "run_times": {"this_property": ["r²SCAN+SOC single point with band energies (16 atoms, 30 k-points, with a search for the band edges over many further k-points): 20 s on 16 vCPUs (AMD EPYC)."]}}